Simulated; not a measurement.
{"formula": "K3B6O10Cl", "space_group": "R3m", "property": "the band gap in LAK, TASK, mTASK or HLE17, semilocal stand-ins for a hybrid", "method": {"name": "a meta-GGA made for gaps, starting from the crystal as relaxed in r²SCAN", "program": "VASP 6.6.1", "settings": {"functional": "LAK"}, "run_in": "LAK", "in_general": "Each meta-GGA is self-consistent on the ground state's structure and magnetic order, without spin–orbit coupling. In our tests against measured gaps, mean errors for s–p semiconductors and wide-gap insulators were: TASK +0.1 and −0.5 eV, mTASK +0.4 and +0.5, LAK −0.2 and −2.4, HLE17 −0.3 and −1.7, and r²SCAN −0.6 and −2.5. All were low for oxides with empty d shells, and TASK averaged −0.7 in oxides and fluorides. VASP gives the levels, and our own scripts find the band edges. Any check in GPAW calls Libxc through a wrapper of our own for LAK and HLE17, and makes some of its PAW files afresh."}, "structure": {"cell": {"a": 10.073, "c": 8.86}, "sites": [["K", "9b", 0.1538, 0.8462, 0], ["B", "9b", 0.1506, 0.8494, 0.5538], ["B", "9b", 0.246, 0.754, 0.3354], ["O", "3a", 0, 0, 0.6601], ["O", "9b", 0.2228, 0.7772, 0.4925], ["O", "18c", 0.0994, 0.4319, 0.257], ["Cl", "3a", 0, 0, 0.2098]], "relaxed_in": "r²SCAN", "starting_structure": "a measured one from the Crystallography Open Database"}, "values": {"band_gap_in_LAK_in_eV": 5.98, "excess_of_the_least_direct_gap_over_the_band_gap_in_LAK_in_eV": 0}, "notes_on_the_results": {"notes": ["Band gap in LAK, by VASP, on the structure that r²SCAN gave: 5.98 eV, direct, at Γ.", "Band gap in r²SCAN itself, by our DFT code in the ground state: 6.11 eV, direct, at Γ."]}, "run_times": {"this_calculation": ["VASP, LAK ground state and band-edge search (20 atoms, 54 k-points): 3.2 min on 16 vCPUs (AMD EPYC)."]}}